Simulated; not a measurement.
{"formula": "Pd4Pt4Te", "space_group": "I4/mmm", "property": "plasma frequency and Fermi velocity", "method": {"name": "r²SCAN", "program": "The DFT code and BoltzTraP2 26.3.1", "known_error": "In our tests on 28 metals, its plasma frequencies missed the measured ones by 13% in the median and were mostly too high, most of all in the magnets Fe and FeSn, at 1.7 and 2.6 times the measured."}, "notes": ["BoltzTraP2 interpolated the bands from 357 irreducible k-points. The sums over the Fermi surface are at 300 K, without spin–orbit coupling. The plasma frequency is Drude's, unscreened. All electrons are taken to have one mean free path λ, which isn't calculated. Correlations that make electrons heavier are left out."], "structure": {"cell": {"a": 8.432, "c": 3.975}, "sites": [["Pd", "8h", 0.3325, 0.3325, 0], ["Pt", "8i", 0.3353, 0, 0], ["Te", "2a", 0, 0, 0]], "relaxed_in": "r²SCAN", "starting_structure": "a calculated one from the Alexandria database"}, "values": {"plasma_frequency_eV": 4.49, "rms_fermi_velocity_1e5_m_per_s": 3.78, "resistivity_times_mean_free_path_1e-16_ohm_m2": 10.2, "lowest_plasma_frequency_eV": 4.18, "highest_plasma_frequency_eV": 5.05, "resistivity_times_mean_free_path_along_best_axis_1e-16_ohm_m2": 7.9, "resistivity_times_mean_free_path_along_worst_axis_1e-16_ohm_m2": 11.9}, "ground_state": {"method": "r²SCAN", "program": "dft", "energy_above_hull_meV_per_atom": 48, "magnetic_order": "none"}, "notes_on_the_results": {"notes": ["The plasma frequency is 4.18 eV in the ab plane and 5.05 along c, with a root mean square of 4.49. On their own k-mesh, these sums have 0.85 states per eV and atom at the Fermi level.", "The resistivity times λ is 11.9 × 10⁻¹⁶ Ω m² in the ab plane and 7.90 along c, with a harmonic mean of 10.2."]}, "run_times": {"this_property": ["r²SCAN single point with band energies (9 atoms, 320 k-points, bands at 78 k-points): 16 s on 4 vCPUs (AMD EPYC).", "r²SCAN single point with band energies, 4 runs (9 atoms, 320 k-points): from 10 s (bands at 150 k-points) to 15 s (bands at 320 k-points) on 16 vCPUs (AMD EPYC), summing to 53 s.", "BoltzTraP2, band interpolation and Boltzmann transport, 3 runs (9 atoms, 7 bands): from 5 s (78 irreducible k-points) to 6 s (357 irreducible k-points) on 4 vCPUs (AMD EPYC), summing to 16 s.", "Together these used 16 vCPU-minutes."]}}